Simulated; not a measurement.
{"formula": "Mg3Al14O24", "space_group": "Cm", "property": "point defect", "of": {"defect": "Sc on Mg's site", "site": ["Mg", "2a", 0.1724, 0, 0.4174]}, "method": {"name": "r²SCAN supercell at one k-point, searched from several starting structures in PBEsol, corrected for its size, and set against HSE06's band edges", "program": "VASP 6.6.1, with our DFT code for the band edges and the permittivity, and pydefect 0.10.1 for the correction", "known_error": "Twenty donors' levels were 0.15 eV from measured ones on average, but the seven deeper than 0.1 eV were 0.4 off and the worst 1.4; formation energies were 0.5 eV off for Schottky and Frenkel pairs, nearly all in halides, and a like calculation of neutral oxygen vacancies was 0.8 eV off."}, "notes": ["Where Sc has a partly filled d or f shell, its levels are less sure, since r²SCAN misplaces such a shell.", "The remaining notes are on the crystal's structure and ground state.", "The gap in r²SCAN is typically 20 to 30% too narrow, by our tests."], "caution": "Some of these results are doubtful; see the notes after them.", "values": {"host_band_gap_eV": 6.43, "stable_charges": [1, 0], "further_charges_may_be_stable": true, "transition_levels": [{"charges": "+1/0", "above_valence_band_eV": null, "below_conduction_band_eV": null}], "formation_energy_with_fermi_level_at_valence_band_top_eV": {"+1": -3.54, "0": null}, "formation_energy_with_fermi_level_in_mid_gap_eV": -0.32, "growth_for_these_energies": {"favours_the_defect": "most", "chemical_potentials_from_elements_at_0_K_eV": {"Sc": -1.51, "Mg": -0.82}, "in_equilibrium_with": ["the phases into which the crystal would decompose, in its place", "solid Al₂O₃ from the Materials Project", "solid MgAl₂O₄ from the Materials Project", "solid ScAl₃ from the Materials Project", "solid Sc₃AlO₆ from Alexandria"]}, "unpaired_electrons": {"+1": 0, "0": 1}}, "structure": {"cell": {"a": 18.573, "b": 5.679, "c": 8.019, "beta": 114.62}, "sites": [["Mg", "2a", 0, 0, 0], ["Mg", "2a", 0.1724, 0, 0.4174], ["Mg", "2a", 0.5067, 0, 0.755], ["Al", "2a", 0.0913, 0, 0.7106], ["Al", "2a", 0.3333, 0, 0.3383], ["Al", "2a", 0.4166, 0, 0.0467], ["Al", "2a", 0.588, 0, 0.2076], ["Al", "2a", 0.668, 0, 0.672], ["Al", "2a", 0.752, 0, 0.3736], ["Al", "2a", 0.8396, 0, 0.0851], ["Al", "2a", 0.9195, 0, 0.5448], ["Al", "4b", 0.004, 0.2481, 0.3804], ["Al", "4b", 0.1732, 0.2453, 0.0374], ["Al", "4b", 0.3337, 0.242, 0.7231], ["O", "2a", 0.0773, 0, 0.462], ["O", "2a", 0.0963, 0, 0.953], ["O", "2a", 0.2467, 0, 0.1356], ["O", "2a", 0.2669, 0, 0.6333], ["O", "2a", 0.4134, 0, 0.8079], ["O", "2a", 0.4235, 0, 0.2989], ["O", "2a", 0.5816, 0, 0.4526], ["O", "2a", 0.5979, 0, 0.9872], ["O", "2a", 0.7517, 0, 0.1263], ["O", "2a", 0.7557, 0, 0.6238], ["O", "2a", 0.9064, 0, 0.7604], ["O", "2a", 0.9242, 0, 0.3048], ["O", "4b", 0.0005, 0.2216, 0.608], ["O", "4b", 0.0052, 0.2798, 0.151], ["O", "4b", 0.1614, 0.2519, 0.7937], ["O", "4b", 0.1711, 0.2807, 0.279], ["O", "4b", 0.3358, 0.2706, 0.4615], ["O", "4b", 0.3471, 0.2528, 0.9654]], "relaxed_in": "r²SCAN", "starting_structure": "a calculated one from the Materials Project"}, "ground_state": {"method": "r²SCAN", "program": "our DFT code", "energy_above_hull_meV_per_atom": 21, "magnetic_order": "none"}, "notes_on_the_results": {"notes": ["Charges from +1 to −1 were calculated, in a supercell of 82 atoms whose images lie 9.7 Å apart. There, at one mean-value k-point, away from Γ, VASP relaxed 15 defect structures with PBEsol, and then, with r²SCAN, the best at each charge that the defect held. A relaxation stops, often at its first step in the second functional, once it is predicted to gain under 4 meV more in the first or 8 meV in the second, and that gain is counted. One that runs out of steps may have up to 50 meV left. The size correction (after Kumagai and Oba) uses a static permittivity of 8.1 to 8.6 by axis. Of three sites it is on the one that is lowest at a charge of +1, by 0.14 and 0.18 eV in PBEsol. Its other charges were started only there, and on another site its levels may differ.", "Aligned by the mean electrostatic potential, HSE06's valence-band top lies 0.92 eV below r²SCAN's, and its conduction-band bottom 0.12 eV above r²SCAN's, whose gap is 5.40 eV with the supercell's settings. Unless it is said below, a deep level stays put while those edges move, so its depth changes by that edge's shift.", "It isn't known whether the defect can turn negative.", "At a charge of +1, it has 4 O at 1.90 to 1.98 Å, where Mg had 4 O at 1.88 to 1.94 Å. At a charge of 0 the defect has the localised electron. 92% of its orbital is on one Sc. The Sc's 4 bonds to O, of 1.90 to 1.98 Å, lengthen by between 0.06 and 0.14 Å.", "These energies put the crystal 21 meV per atom above its competing phases of other formulas, which is within the functional's error, so it is taken as level with them, which narrows the chemical potentials' range or fixes them.", "The following capture's numbers are only for information, and aren't settled, since the energy of one of its two charges isn't. At a charge of 0 the defect can capture a hole from the valence-band top, which frees 4.84 eV. The atoms then move, by 1.5 amu^½ Å in mass-weighted distance, and give 1.22 eV to phonons, so the emission peaks at 3.63 eV. Of that relaxation, 0.48 eV is the correction for the cell's size, mostly for the ions' polarisation beyond it. The motion and its forces are only those within the cell. By the forces that set off that motion, the phonons' mean energy is 87 meV, and so the Huang–Rhys factor is 14. That makes the band 0.77 eV wide at half its height in the cold, and 0.79 eV at 300 K. The two states' parabolas cross 2.7 eV up, which is the classical barrier to capture without light. Any error in HSE06's gap passes into these energies.", "At a charge of 0 the electron settles deeply on Sc, whose empty d levels r²SCAN may put far too low, so that charge's energy and levels aren't settled.", "These numbers aren't settled, and are only for information. With the Fermi level at the valence-band top, the formation energy came out at 1.31 eV at a charge of 0. A localised carrier's energy is from an orbital of the distorted cell without it, and moves with its band edge from r²SCAN to HSE06. Counted from the valence-band top, the runs put the level (+1/0) at 4.84 eV.", "With the Fermi level at the valence-band top, the formation energy is 9.35 eV at a charge of −1. By these runs that charge is never stable, and in a larger cell the defect may not keep it.", "O₂ is taken as no richer than at 1000 K and 1 bar, and all else is at 0 K. With the Fermi level less than 3.54 eV above the valence-band top its energy is below zero, so it would form until it had pushed the Fermi level back.", "Only the nearest neighbours are listed, so longer bonds may be left out. HSE06 often makes so wide a gap too narrow, by a few tenths of an eV or, in the widest, by over 2 eV, so levels may lie further from one edge or both than is given, and one just inside the true gap may be missed. The edges' error also passes into the formation energies of charged states, and of those with a shallow or localised carrier."]}, "run_times": {"this_property": ["Our DFT code, r²SCAN single point (41 atoms, 24 k-points): 41 s on 4 vCPUs (Intel Xeon).", "Our DFT code, HSE06 single point (41 atoms, 16 k-points): 83 s on 16 vCPUs (AMD EPYC).", "Our DFT code, r²SCAN single point with band energies (41 atoms, 48 k-points, bands at 4 k-points): 14 s on 16 vCPUs (AMD EPYC).", "Our DFT code, r²SCAN DFPT Γ-point phonons, permittivity and Born charges with their ground state (41 atoms, 24 k-points, further k-points of its own for the field's response): 1.9 min on 16 vCPUs (AMD EPYC).", "pydefect, finite-size charge corrections, 21 runs: 1 to 3 s each on 4 vCPUs (AMD EPYC), summing to 45 s.", "Its runs, timed or not, include those on the perfect crystal, and any on an element, but not those behind its hull of competing phases."]}}